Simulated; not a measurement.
{"formula": "CsCoIO6", "space_group": "P312", "property": "refractive index and optical absorption", "method": {"name": "r²SCAN by independent particles, moved to HSE06's gap, without excitons, local fields, phonons or spin–orbit coupling", "program": "dft", "known_error": "We have no test on magnets, and in our tests on 54 other crystals with direct gaps over 1.2 eV, it missed the refractive index measured below the gap by 3% on average."}, "notes": ["The onsets share the error of HSE06's gap. In our tests on 44 magnetic insulators of 3d metals, HSE06 missed the measured gap, mostly an edge of absorption, by 0.7 eV on average, and was usually too wide.", "The remaining notes are on the crystal's structure and ground state.", "r²SCAN can choose the wrong magnetic order, or give one to a crystal that really has none."], "caution": "Some of these results are doubtful; see the notes after them.", "structure": {"cell": {"a": 4.987, "c": 6.87}, "sites": [["Cs", "1a", 0, 0, 0], ["Co", "1d", "1/3", "2/3", 0.5], ["I", "1f", "2/3", "1/3", 0.5], ["O", "6l", 0.0036, 0.3844, 0.655]], "relaxed_in": "r²SCAN", "starting_structure": "a calculated one from the Open Quantum Materials Database"}, "values": {"refractive_index_at_long_wavelengths": 1.93, "electronic_permittivity": 3.71, "refractive_index_at_589_nm": 1.99, "refractive_index_at_589_nm_by_polarisation": {"across c": 2.06, "along c": 1.85}, "birefringence_at_long_wavelengths": 0.178, "birefringence_at_589_nm": 0.218, "abbe_number": 17, "onset_of_direct_absorption_at_1_per_μm_eV": 3.12, "onset_above_band_gap_eV": 0.01, "onset_of_direct_absorption_at_10_per_μm_eV": 3.49, "direct_absorption_at_589_nm_per_μm": 0, "efficiency_of_an_ideal_solar_cell_0.5_μm_thick_by_direct_absorption_percent": 3.0}, "ground_state": {"method": "r²SCAN", "program": "dft", "energy_above_hull_meV_per_atom": 31, "magnetic_order": "antiferromagnetic"}, "notes_on_the_results": {"notes": ["Every transition is moved up by 2.19 eV, which makes the least direct gap 3.12 eV, as in HSE06. That is also its band gap, to within 0.02 eV.", "The transition across r²SCAN's least direct gap is forbidden or nearly so: its Kane energy 2|p|²/m is under 0.01 eV. The first transition at that point whose mean Kane energy is 1 eV or more lies 2.68 eV higher.", "Some polarisation reaches 1 per μm at 3.12 eV, and at 3.98 eV all of them do, a spread of 0.86 eV. By axis, it is first reached at 3.12 eV across c and 3.98 eV along c. In between, the strongest absorption falls back to 1.6 per μm, at 3.70 eV.", "Up to 10 eV, the mean ε₂, smoothed by 0.1 eV, has 5 peaks, of which the lowest in energy and the most prominent are 0.62 at 3.5 eV, 2.0 at 4.4 eV, 3.7 at 5.7 eV and 3.7 at 7.9 eV.", "Sunlight (AM1.5G) offers 1.3 mA/cm² above the band gap of 3.11 eV, of which a film 500 nm thick on a mirror, with no reflection at its front, absorbs 1.2. With only the radiative loss of a perfect absorber with that gap, a film's efficiency would be 3.0%. That is as uncertain as the absorption near the edge.", "The shift exceeds the gap that it corrects, so the strength of the absorption near the edge is uncertain. Where that absorption is strong, the index is uncertain too, even at long wavelengths. In a magnet one shift for all transitions is crude, and those within an ion's own shell, which colour many such crystals, are missing. Its magnetic order, with its orbitals, has less symmetry than the given structure, and so adds to any difference between polarisations. Domains, or warmth, would average that part out. If p, d or f levels of I form a band edge, spin–orbit coupling mixes them, which can brighten a weak or forbidden transition, though not one that parity forbids, and can shrink the spread between polarisations.", "The order of its spins splits polarisations that the given structure makes alike, so the spread of the onsets is unsure, and the birefringence may owe something to that order.", "The remaining notes are on the crystal's structure and ground state.", "In its magnetic order, a distortion strains the crystal by up to 0.6% and shifts atoms by up to 0.06 Å, which is averaged out in the structure that is given.", "Without a U, the gap in r²SCAN of a compound with moments on an open d shell can be several times too narrow."]}, "run_times": {"this_property": ["HSE06 single point with band energies (36 atoms, 15 k-points, bands at 6 k-points, spin-polarised): 3.1 min on 32 vCPUs (Intel Xeon).", "r²SCAN single point with independent-particle optics (36 atoms, 72 k-points, 36-point k-mesh for the optics, 298 bands, k·p interpolation between the k-points, spin-polarised): 6.6 min on 16 vCPUs (Intel Xeon).", "r²SCAN single point with independent-particle optics (36 atoms, 72 k-points, 1 k-point for the optics, 68 empty bands, spin-polarised): 6.0 min on 16 vCPUs (Intel Xeon).", "Together these used 5.0 vCPU-hours."]}}